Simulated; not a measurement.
{"material": "amorphous Lu₂O₃ on GaAs", "family": "amorphous insulators on silicon, germanium and other cubic channels", "design": {"channel": "GaAs", "host": "Lu", "guest": null, "share": 0.5, "nitrogen": 0}, "what": "one periodic stack of amorphous Lu₂O₃ and GaAs(001), with two interfaces", "formula": "Ga48Lu50As40O87", "method": "A stack is periodic, with two abrupt interfaces on GaAs(001), and has no native oxide, interlayer, hydrogen or fixed charge. Both of the channel's faces end in Ga. The insulator has just enough extra anions to take the electrons of the faces' cut bonds. The insulator was melted and quenched between the faces by the learned potential PET-MAD, with every mass set to 25 u, under restraints that keep the channel whole, its back bonds free of anions, the anions apart and the film unpolarised. Then r²SCAN relaxed it for up to about eight steps at one k-point, with the channel's inner planes held, and lined up the two sides by the potentials at their atoms. The insulator's edges are medians over 6 cells of the glass alone, which PET-MAD quenched and r²SCAN relaxed. They are from PBE0 with 1/ε∞ of exact exchange, in one snapshot of PET-MAD's zero-point and 300 K vibrations. The channel's edges are HSE06's at r²SCAN's lattice, with the valence edge raised as spin–orbit coupling raises r²SCAN's. The code is our DFT code, but for the channel's lattice and spin–orbit shift and the glass's ε∞, which are VASP's.", "check_against_measurements": {"summary": "This method failed its check, against internal photoemission from one group on 12 channels and photoemission from seven groups on silicon. Between channels, a change in the insulator's conduction edge over the channel's valence edge was 0.68 eV off (root mean square), where 0.5 was allowed and predicting no change gives 0.70. A change of insulator was 0.69 eV off for electrons, against 0.64, and 0.87 for holes, against 0.92. Without silica, both were about twice as far off as predicting no change. Against internal photoemission, the conduction edges of insulators other than silica lay 0.5 eV too low on silicon, on average, and 0.5 eV too high on germanium. Barriers for holes were 0.7 eV too high on average, and Al₂O₃'s and HfO₂'s on silicon 0.9 to 2.3 eV too high. Nine of the alloy channels weren't compared, SiGe among them. The channel's gap, which the barrier for electrons subtracts, is unchecked, as are the density, the permittivity and the bonds.", "properties": {}}, "caveats": ["The potential feels no long-range field, and it sets where the ions near the interface end up, and so the interface's dipole. Melting eight pairs again in r²SCAN moved their mean barriers by up to 0.7 eV, and the standard errors leave that out.", "A stack has a gap if r²SCAN gives it over 0.3 eV at its one k-point. The others are averaged in, and the mean is unsound if they are the majority.", "By our own rule, a cell is partly crystallised if its cations' strongest Bragg peak is over half a perfect crystal's. Glassy ones have 0.15 to 0.4 of it, and some lie between.", "The hybrid's gaps of these glasses can miss those of real films by about 2 eV either way. Silica's is 9.9 eV against a measured 8.9 (Afanas'ev and Stesmans, 2000)."], "this_stack": {"electron_barrier_ev": 1.762, "hole_barrier_ev": 2.501, "r2scan_gap_at_one_k_point_ev": 1.55}, "mean_of_all_stacks": {"electron_barrier_ev": 1.903, "hole_barrier_ev": 2.36, "percent_with_a_gap": 100.0}, "partly_crystallised": false, "strongest_bragg_peak_of_the_cations": 0.258, "mean_atom_of_the_channel_faces": {"bonds_to_insulator_anions": 2.062, "bonds_to_insulator_cations": 0.0, "bonds_along_the_face": 0.0, "share_with_under_four_bonds": 0.125}, "largest_force_left_ev_angstrom": 0.105, "quench_ps": 14.1, "structure_from_learned_potential": {"lattice_angstrom": [[11.336, 0.0, 0.0], [0.0, 11.336, 0.0], [0.0, 0.0, 30.321]], "sites_fractional": [["Ga", 0.9657, 0.9926, 0.4897], ["Ga", 0.2751, 0.2647, 0.4665], ["Ga", 0.0468, 0.5435, 0.4685], ["Ga", 0.257, 0.7606, 0.4577], ["Ga", 0.5457, 0.0453, 0.4718], ["Ga", 0.7463, 0.2435, 0.4544], ["Ga", 0.5044, 0.4667, 0.4825], ["Ga", 0.76, 0.7724, 0.4719], ["As", 0.1314, 0.381, 0.4222], ["As", 0.3874, 0.1268, 0.4222], ["As", 0.1153, 0.8908, 0.4236], ["As", 0.3908, 0.6211, 0.4226], ["As", 0.6186, 0.3836, 0.4192], ["As", 0.8867, 0.111, 0.4211], ["As", 0.6275, 0.8843, 0.424], ["As", 0.8814, 0.6332, 0.4267], ["Ga", 0.0017, 0.2487, 0.3748], ["Ga", 0.249, 0.9998, 0.3753], ["Ga", 0.0055, 0.7571, 0.3753], ["Ga", 0.2588, 0.5093, 0.3739], ["Ga", 0.5009, 0.2541, 0.3727], ["Ga", 0.7538, 0.9995, 0.3737], ["Ga", 0.5011, 0.7518, 0.3748], ["Ga", 0.7542, 0.5053, 0.3757], ["As", 0.125, 0.125, 0.3271], ["As", 0.375, 0.375, 0.3271], ["As", 0.125, 0.625, 0.3271], ["As", 0.375, 0.875, 0.3271], ["As", 0.625, 0.125, 0.3271], ["As", 0.875, 0.375, 0.3271], ["As", 0.625, 0.625, 0.3271], ["As", 0.875, 0.875, 0.3271], ["Ga", 0.0, 0.0, 0.2804], ["Ga", 0.25, 0.25, 0.2804], ["Ga", 0.0, 0.5, 0.2804], ["Ga", 0.25, 0.75, 0.2804], ["Ga", 0.5, 0.0, 0.2804], ["Ga", 0.75, 0.25, 0.2804], ["Ga", 0.5, 0.5, 0.2804], ["Ga", 0.75, 0.75, 0.2804], ["As", 0.125, 0.375, 0.2337], ["As", 0.375, 0.125, 0.2337], ["As", 0.125, 0.875, 0.2337], ["As", 0.375, 0.625, 0.2337], ["As", 0.625, 0.375, 0.2337], ["As", 0.875, 0.125, 0.2337], ["As", 0.625, 0.875, 0.2337], ["As", 0.875, 0.625, 0.2337], ["Ga", 0.0, 0.25, 0.1869], ["Ga", 0.25, 0.0, 0.1869], ["Ga", 0.0, 0.75, 0.1869], ["Ga", 0.25, 0.5, 0.1869], ["Ga", 0.5, 0.25, 0.1869], ["Ga", 0.75, 0.0, 0.1869], ["Ga", 0.5, 0.75, 0.1869], ["Ga", 0.75, 0.5, 0.1869], ["As", 0.125, 0.125, 0.1402], ["As", 0.375, 0.375, 0.1402], ["As", 0.125, 0.625, 0.1402], ["As", 0.375, 0.875, 0.1402], ["As", 0.625, 0.125, 0.1402], ["As", 0.875, 0.375, 0.1402], ["As", 0.625, 0.625, 0.1402], ["As", 0.875, 0.875, 0.1402], ["Ga", 0.9919, 0.0029, 0.0905], ["Ga", 0.2481, 0.2507, 0.0955], ["Ga", 0.9962, 0.5003, 0.094], ["Ga", 0.2452, 0.7545, 0.0937], ["Ga", 0.5028, 0.9981, 0.0919], ["Ga", 0.7557, 0.2451, 0.0923], ["Ga", 0.4972, 0.5024, 0.0956], ["Ga", 0.7417, 0.7581, 0.0921], ["As", 0.1059, 0.3565, 0.0496], ["As", 0.3802, 0.1364, 0.0482], ["As", 0.1286, 0.88, 0.0418], ["As", 0.3523, 0.6094, 0.0506], ["As", 0.6315, 0.3872, 0.0499], ["As", 0.8544, 0.1098, 0.0406], ["As", 0.6061, 0.8633, 0.0398], ["As", 0.8684, 0.6289, 0.0461], ["Ga", 0.0031, 0.2172, 0.9984], ["Ga", 0.2456, 0.0326, 0.0004], ["Ga", 0.0091, 0.7345, 0.0017], ["Ga", 0.2386, 0.4657, 0.0057], ["Ga", 0.4853, 0.2922, 0.0062], ["Ga", 0.7059, 0.9877, 0.983], ["Ga", 0.4724, 0.7067, 0.9981], ["Ga", 0.7239, 0.5265, 0.9987], ["O", 0.1835, 0.3039, 0.7029], ["O", 0.5456, 0.7568, 0.8826], ["O", 0.4501, 0.583, 0.5239], ["Lu", 0.6645, 0.8317, 0.7511], ["Lu", 0.9506, 0.5278, 0.5828], ["O", 0.7581, 0.0676, 0.8493], ["O", 0.0425, 0.4664, 0.6365], ["O", 0.409, 0.7578, 0.681], ["O", 0.8038, 0.0174, 0.937], ["O", 0.7729, 0.486, 0.9413], ["Lu", 0.191, 0.7101, 0.9127], ["Lu", 0.1463, 0.7796, 0.55], ["O", 0.8433, 0.3221, 0.4925], ["O", 0.394, 0.9088, 0.6004], ["Lu", 0.7786, 0.05, 0.6725], ["Lu", 0.346, 0.3662, 0.7375], ["Lu", 0.3601, 0.2161, 0.8279], ["O", 0.4703, 0.0003, 0.523], ["Lu", 0.7642, 0.2287, 0.5529], ["O", 0.1019, 0.1648, 0.6262], ["O", 0.4878, 0.5015, 0.8939], ["O", 0.3017, 0.0673, 0.6846], ["O", 0.7085, 0.5486, 0.8466], ["O", 0.065, 0.4713, 0.5256], ["Lu", 0.0787, 0.7781, 0.742], ["Lu", 0.3792, 0.5761, 0.6312], ["Lu", 0.9549, 0.2902, 0.6402], ["O", 0.072, 0.0562, 0.7749], ["O", 0.178, 0.7117, 0.681], ["O", 0.7824, 0.611, 0.6039], ["Lu", 0.1453, 0.9221, 0.8271], ["Lu", 0.6256, 0.5634, 0.5661], ["Lu", 0.4766, 0.7998, 0.5439], ["O", 0.6776, 0.7114, 0.5208], ["Lu", 0.7765, 0.6005, 0.6895], ["Lu", 0.9857, 0.4641, 0.9223], ["O", 0.028, 0.0917, 0.8624], ["Lu", 0.6692, 0.6387, 0.908], ["O", 0.415, 0.5154, 0.7835], ["O", 0.9795, 0.3994, 0.7738], ["O", 0.3187, 0.7892, 0.8565], ["Lu", 0.8768, 0.9982, 0.7944], ["O", 0.5299, 0.2486, 0.8628], ["O", 0.6568, 0.1491, 0.4953], ["Lu", 0.9981, 0.0355, 0.5913], ["O", 0.354, 0.7318, 0.9536], ["O", 0.2498, 0.8402, 0.7698], ["Lu", 0.6871, 0.9171, 0.8808], ["O", 0.1609, 0.6507, 0.4912], ["O", 0.2783, 0.0521, 0.8354], ["O", 0.9685, 0.5679, 0.8545], ["O", 0.865, 0.1946, 0.7936], ["O", 0.9245, 0.1164, 0.5313], ["O", 0.8006, 0.9598, 0.7341], ["O", 0.6088, 0.4033, 0.5279], ["Lu", 0.2722, 0.8866, 0.6584], ["O", 0.1577, 0.6052, 0.7632], ["O", 0.9853, 0.7149, 0.5785], ["O", 0.307, 0.2349, 0.8983], ["Lu", 0.4935, 0.1125, 0.7117], ["Lu", 0.2743, 0.2468, 0.6403], ["O", 0.6048, 0.6287, 0.9768], ["Lu", 0.5562, 0.8231, 0.645], ["O", 0.5846, 0.0119, 0.6594], ["Lu", 0.4658, 0.3262, 0.5671], ["O", 0.9888, 0.8271, 0.8038], ["O", 0.5751, 0.9719, 0.9436], ["O", 0.2471, 0.5575, 0.8684], ["Lu", 0.2799, 0.0331, 0.5385], ["O", 0.4373, 0.2839, 0.6801], ["Lu", 0.264, 0.5161, 0.5361], ["O", 0.2249, 0.326, 0.8015], ["O", 0.0925, 0.9619, 0.5297], ["O", 0.532, 0.9736, 0.7572], ["O", 0.1523, 0.8927, 0.8993], ["O", 0.5142, 0.6876, 0.5995], ["O", 0.1884, 0.1898, 0.5103], ["O", 0.6341, 0.8918, 0.5811], ["Lu", 0.8516, 0.4208, 0.8285], ["O", 0.8137, 0.4001, 0.6738], ["O", 0.61, 0.5028, 0.707], ["Lu", 0.1157, 0.5264, 0.6965], ["Lu", 0.3414, 0.6718, 0.7392], ["Lu", 0.8327, 0.2975, 0.7342], ["Lu", 0.4168, 0.8691, 0.9114], ["Lu", 0.0521, 0.2254, 0.808], ["O", 0.3679, 0.1597, 0.5839], ["O", 0.4644, 0.2262, 0.7708], ["O", 0.3117, 0.5174, 0.6951], ["O", 0.0328, 0.6693, 0.9493], ["O", 0.4995, 0.9946, 0.8622], ["O", 0.3051, 0.4086, 0.5951], ["Lu", 0.8461, 0.7076, 0.8283], ["Lu", 0.3213, 0.4189, 0.9132], ["O", 0.4944, 0.7333, 0.7842], ["O", 0.7422, 0.8605, 0.8142], ["O", 0.9591, 0.6627, 0.6987], ["O", 0.7075, 0.3704, 0.7834], ["O", 0.6923, 0.7654, 0.6843], ["Lu", 0.122, 0.4924, 0.8174], ["Lu", 0.478, 0.1258, 0.9164], ["O", 0.7937, 0.7625, 0.8935], ["O", 0.9488, 0.2862, 0.9478], ["O", 0.5653, 0.256, 0.9542], ["O", 0.2569, 0.6515, 0.5832], ["Lu", 0.6115, 0.5316, 0.7754], ["Lu", 0.6612, 0.2028, 0.8141], ["Lu", 0.1114, 0.1003, 0.7069], ["O", 0.8425, 0.1466, 0.6142], ["O", 0.88, 0.9093, 0.6236], ["Lu", 0.8754, 0.1582, 0.8972], ["O", 0.909, 0.3435, 0.5741], ["O", 0.1407, 0.8937, 0.6077], ["O", 0.3702, 0.3887, 0.9818], ["Lu", 0.4221, 0.6317, 0.8448], ["O", 0.9347, 0.1713, 0.6979], ["O", 0.7581, 0.6492, 0.763], ["Lu", 0.6265, 0.3748, 0.9048], ["Lu", 0.0125, 0.2857, 0.5154], ["Lu", 0.4153, 0.9067, 0.8045], ["O", 0.3314, 0.0202, 0.9467], ["Lu", 0.7975, 0.7998, 0.5715], ["Lu", 0.6163, 0.3505, 0.6642], ["O", 0.1226, 0.1197, 0.9745], ["O", 0.0798, 0.919, 0.693], ["O", 0.3047, 0.8376, 0.5113], ["O", 0.5318, 0.4571, 0.6142], ["O", 0.7646, 0.2966, 0.8706], ["Lu", 0.5303, 0.0522, 0.5919], ["Lu", 0.1789, 0.0837, 0.9068], ["O", 0.6098, 0.2268, 0.5969], ["O", 0.8615, 0.8699, 0.5066], ["Lu", 0.0135, 0.7856, 0.646], ["O", 0.371, 0.3688, 0.5004], ["O", 0.1696, 0.4819, 0.9493], ["O", 0.0161, 0.3495, 0.8635], ["O", 0.678, 0.1982, 0.7072]]}, "structure_after_r2scan": {"lattice_angstrom": [[11.336, 0.0, 0.0], [0.0, 11.336, 0.0], [0.0, 0.0, 30.321]], "sites_fractional": [["Ga", 0.9719, 0.987, 0.4887], ["Ga", 0.2772, 0.2627, 0.4656], ["Ga", 0.0503, 0.5392, 0.4682], ["Ga", 0.2596, 0.7566, 0.4573], ["Ga", 0.5491, 0.043, 0.4709], ["Ga", 0.7486, 0.2429, 0.4538], ["Ga", 0.5053, 0.4677, 0.481], ["Ga", 0.7635, 0.769, 0.4709], ["As", 0.1336, 0.3796, 0.4209], ["As", 0.3904, 0.1259, 0.4214], ["As", 0.1184, 0.8875, 0.4233], ["As", 0.3925, 0.6196, 0.4218], ["As", 0.6209, 0.3824, 0.4187], ["As", 0.8865, 0.1093, 0.4203], ["As", 0.6298, 0.8817, 0.4234], ["As", 0.8841, 0.6299, 0.4262], ["Ga", 0.0011, 0.2483, 0.3751], ["Ga", 0.2506, 0.0007, 0.3756], ["Ga", 0.0052, 0.7559, 0.3754], ["Ga", 0.2594, 0.5088, 0.3736], ["Ga", 0.5021, 0.2544, 0.3724], ["Ga", 0.7536, 0.9992, 0.3734], ["Ga", 0.5023, 0.7522, 0.3748], ["Ga", 0.7553, 0.5051, 0.3756], ["As", 0.125, 0.125, 0.3271], ["As", 0.375, 0.375, 0.3271], ["As", 0.125, 0.625, 0.3271], ["As", 0.375, 0.875, 0.3271], ["As", 0.625, 0.125, 0.3271], ["As", 0.875, 0.375, 0.3271], ["As", 0.625, 0.625, 0.3271], ["As", 0.875, 0.875, 0.3271], ["Ga", 0.0, 0.0, 0.2804], ["Ga", 0.25, 0.25, 0.2804], ["Ga", 0.0, 0.5, 0.2804], ["Ga", 0.25, 0.75, 0.2804], ["Ga", 0.5, 0.0, 0.2804], ["Ga", 0.75, 0.25, 0.2804], ["Ga", 0.5, 0.5, 0.2804], ["Ga", 0.75, 0.75, 0.2804], ["As", 0.125, 0.375, 0.2337], ["As", 0.375, 0.125, 0.2337], ["As", 0.125, 0.875, 0.2337], ["As", 0.375, 0.625, 0.2337], ["As", 0.625, 0.375, 0.2337], ["As", 0.875, 0.125, 0.2337], ["As", 0.625, 0.875, 0.2337], ["As", 0.875, 0.625, 0.2337], ["Ga", 0.0, 0.25, 0.1869], ["Ga", 0.25, 0.0, 0.1869], ["Ga", 0.0, 0.75, 0.1869], ["Ga", 0.25, 0.5, 0.1869], ["Ga", 0.5, 0.25, 0.1869], ["Ga", 0.75, 0.0, 0.1869], ["Ga", 0.5, 0.75, 0.1869], ["Ga", 0.75, 0.5, 0.1869], ["As", 0.125, 0.125, 0.1402], ["As", 0.375, 0.375, 0.1402], ["As", 0.125, 0.625, 0.1402], ["As", 0.375, 0.875, 0.1402], ["As", 0.625, 0.125, 0.1402], ["As", 0.875, 0.375, 0.1402], ["As", 0.625, 0.625, 0.1402], ["As", 0.875, 0.875, 0.1402], ["Ga", 0.9925, 0.0016, 0.0906], ["Ga", 0.2477, 0.251, 0.0954], ["Ga", 0.9973, 0.4994, 0.0937], ["Ga", 0.246, 0.7528, 0.0935], ["Ga", 0.5033, 0.997, 0.0921], ["Ga", 0.7561, 0.2445, 0.0922], ["Ga", 0.498, 0.5018, 0.0955], ["Ga", 0.7419, 0.7574, 0.0921], ["As", 0.106, 0.3557, 0.0486], ["As", 0.3802, 0.135, 0.0487], ["As", 0.1287, 0.8776, 0.0417], ["As", 0.3534, 0.6072, 0.0502], ["As", 0.632, 0.386, 0.0499], ["As", 0.8541, 0.1074, 0.0409], ["As", 0.6048, 0.861, 0.0398], ["As", 0.8688, 0.6274, 0.0461], ["Ga", 0.0038, 0.2129, 0.9985], ["Ga", 0.2464, 0.0297, 0.0012], ["Ga", 0.0077, 0.7333, 0.001], ["Ga", 0.2415, 0.4632, 0.0045], ["Ga", 0.4859, 0.288, 0.0068], ["Ga", 0.7034, 0.9837, 0.9823], ["Ga", 0.4739, 0.7031, 0.9973], ["Ga", 0.7251, 0.5252, 0.9988], ["O", 0.1891, 0.2958, 0.7026], ["O", 0.5444, 0.7516, 0.8822], ["O", 0.4527, 0.5831, 0.5225], ["Lu", 0.6701, 0.8248, 0.7506], ["Lu", 0.9555, 0.5221, 0.583], ["O", 0.7581, 0.0633, 0.8491], ["O", 0.0505, 0.4585, 0.6355], ["O", 0.4153, 0.7498, 0.68], ["O", 0.802, 0.0154, 0.9368], ["O", 0.7751, 0.4823, 0.9417], ["Lu", 0.1941, 0.6939, 0.9135], ["Lu", 0.1519, 0.7749, 0.5499], ["O", 0.8498, 0.3173, 0.4911], ["O", 0.3968, 0.9039, 0.5992], ["Lu", 0.7846, 0.0439, 0.6722], ["Lu", 0.3509, 0.3582, 0.7378], ["Lu", 0.3631, 0.2037, 0.8281], ["O", 0.4742, 0.9967, 0.5216], ["Lu", 0.7705, 0.2212, 0.5525], ["O", 0.108, 0.1608, 0.6239], ["O", 0.4937, 0.494, 0.8941], ["O", 0.307, 0.0609, 0.6837], ["O", 0.7147, 0.5478, 0.8452], ["O", 0.0696, 0.4674, 0.5252], ["Lu", 0.0832, 0.7716, 0.7418], ["Lu", 0.3848, 0.571, 0.6311], ["Lu", 0.9607, 0.2837, 0.6398], ["O", 0.0756, 0.0493, 0.7753], ["O", 0.1845, 0.7053, 0.6803], ["O", 0.7873, 0.607, 0.6025], ["Lu", 0.1526, 0.9059, 0.8286], ["Lu", 0.6305, 0.5582, 0.565], ["Lu", 0.4796, 0.7926, 0.5432], ["O", 0.6823, 0.706, 0.5192], ["Lu", 0.783, 0.5942, 0.6893], ["Lu", 0.9867, 0.4588, 0.9225], ["O", 0.0296, 0.0827, 0.8638], ["Lu", 0.6705, 0.634, 0.9071], ["O", 0.4205, 0.5072, 0.7825], ["O", 0.9835, 0.3926, 0.7738], ["O", 0.3181, 0.7791, 0.854], ["Lu", 0.881, 0.992, 0.7947], ["O", 0.5317, 0.2433, 0.8642], ["O", 0.6605, 0.1464, 0.4938], ["Lu", 0.0038, 0.0297, 0.5908], ["O", 0.3564, 0.7221, 0.9523], ["O", 0.255, 0.832, 0.7685], ["Lu", 0.6858, 0.9123, 0.8803], ["O", 0.1637, 0.6465, 0.4899], ["O", 0.2783, 0.0418, 0.8349], ["O", 0.9747, 0.5629, 0.8546], ["O", 0.8695, 0.1884, 0.794], ["O", 0.9299, 0.1105, 0.5302], ["O", 0.804, 0.9557, 0.7342], ["O", 0.6096, 0.4014, 0.5254], ["Lu", 0.2782, 0.8799, 0.6579], ["O", 0.162, 0.5979, 0.7626], ["O", 0.9908, 0.7095, 0.5772], ["O", 0.3086, 0.2255, 0.8983], ["Lu", 0.4986, 0.1049, 0.7107], ["Lu", 0.2793, 0.2419, 0.6399], ["O", 0.6073, 0.6266, 0.9766], ["Lu", 0.5631, 0.8163, 0.6446], ["O", 0.5911, 0.0057, 0.6582], ["Lu", 0.4713, 0.321, 0.5659], ["O", 0.9931, 0.8202, 0.8035], ["O", 0.5743, 0.9629, 0.943], ["O", 0.2535, 0.5476, 0.8673], ["Lu", 0.2849, 0.0286, 0.5385], ["O", 0.443, 0.2774, 0.6802], ["Lu", 0.2679, 0.5113, 0.5362], ["O", 0.2298, 0.3172, 0.8016], ["O", 0.0975, 0.9569, 0.5291], ["O", 0.5335, 0.962, 0.7546], ["O", 0.1654, 0.8822, 0.9014], ["O", 0.5197, 0.6811, 0.599], ["O", 0.1923, 0.1846, 0.5087], ["O", 0.6377, 0.8847, 0.5797], ["Lu", 0.8546, 0.4153, 0.8285], ["O", 0.8202, 0.3937, 0.6735], ["O", 0.6166, 0.4972, 0.7063], ["Lu", 0.1213, 0.5197, 0.6958], ["Lu", 0.3466, 0.6647, 0.7384], ["Lu", 0.8383, 0.2904, 0.7344], ["Lu", 0.4095, 0.8633, 0.9097], ["Lu", 0.0558, 0.217, 0.8092], ["O", 0.3725, 0.1553, 0.5831], ["O", 0.4707, 0.215, 0.7714], ["O", 0.3174, 0.5099, 0.695], ["O", 0.0325, 0.6626, 0.9499], ["O", 0.4982, 0.9899, 0.8613], ["O", 0.311, 0.404, 0.5945], ["Lu", 0.8489, 0.7017, 0.8284], ["Lu", 0.3259, 0.4101, 0.912], ["O", 0.5004, 0.7246, 0.7837], ["O", 0.7456, 0.855, 0.8139], ["O", 0.9652, 0.6545, 0.6973], ["O", 0.7109, 0.3641, 0.7831], ["O", 0.6994, 0.7595, 0.6835], ["Lu", 0.1257, 0.4849, 0.8167], ["Lu", 0.4792, 0.1182, 0.9175], ["O", 0.7945, 0.7591, 0.8935], ["O", 0.9492, 0.2824, 0.9482], ["O", 0.5686, 0.2457, 0.9561], ["O", 0.265, 0.6487, 0.5824], ["Lu", 0.6164, 0.5268, 0.7744], ["Lu", 0.6614, 0.1991, 0.8144], ["Lu", 0.1168, 0.093, 0.7082], ["O", 0.8485, 0.1407, 0.6133], ["O", 0.884, 0.9035, 0.6228], ["Lu", 0.8766, 0.1529, 0.897], ["O", 0.9118, 0.339, 0.5733], ["O", 0.1453, 0.8883, 0.6073], ["O", 0.372, 0.3833, 0.9809], ["Lu", 0.4264, 0.6234, 0.8441], ["O", 0.9405, 0.1646, 0.6972], ["O", 0.7644, 0.6438, 0.7619], ["Lu", 0.6296, 0.3662, 0.9073], ["Lu", 0.0174, 0.2808, 0.5155], ["Lu", 0.4196, 0.8981, 0.8029], ["O", 0.3333, 0.0154, 0.9481], ["Lu", 0.8031, 0.7935, 0.5704], ["Lu", 0.6219, 0.3447, 0.6638], ["O", 0.1229, 0.1152, 0.9748], ["O", 0.084, 0.9131, 0.6925], ["O", 0.3091, 0.8338, 0.5096], ["O", 0.5371, 0.4505, 0.6132], ["O", 0.7664, 0.2928, 0.8709], ["Lu", 0.5346, 0.0459, 0.5912], ["Lu", 0.1802, 0.076, 0.9076], ["O", 0.615, 0.2208, 0.5952], ["O", 0.8657, 0.865, 0.5049], ["Lu", 0.0178, 0.7804, 0.6455], ["O", 0.3728, 0.3675, 0.4986], ["O", 0.1746, 0.4815, 0.9477], ["O", 0.0181, 0.3427, 0.8641], ["O", 0.6826, 0.1921, 0.7061]]}, "definitions": "The barrier for holes is the channel's valence edge less the insulator's, and that for electrons is the insulator's conduction edge less the channel's. By our own rule, the glass's valence edge passes over one filled level for every 20 anions, which in oxides usually puts it 0.2 to 0.7 eV under the highest, and with nitrogen can put it further. Its conduction edge passes over up to as many empty levels that are spread over fewer than ten atoms.", "run_times": ["r²SCAN and HSE06 on the channel's crystal in our DFT code (8 atoms): 46 s on 16 vCPUs (Intel Xeon).", "melt, quench and vibrations of the glass with PET-MAD, 6 runs (100 atoms): 776 to 1,995 s each on 4 vCPUs (AMD EPYC, Intel Xeon).", "r²SCAN relaxation of the glass in our DFT code, 6 runs (100 atoms): 135 to 831 s each on 16 vCPUs (AMD EPYC).", "levels of the glass in our DFT code, once with HSE06 and twice with dielectric-dependent PBE0, 6 runs (100 atoms): 531 to 915 s each on 16 vCPUs (AMD EPYC, Intel Xeon).", "melt and quench of the insulator on the channel with PET-MAD, 10 runs (225 atoms): 947 to 2,657 s each on 16 vCPUs (AMD EPYC).", "r²SCAN relaxation of the stack in our DFT code, 10 runs (225 atoms): 284 to 628 s each on 16 vCPUs (AMD EPYC, Intel Xeon)."]}